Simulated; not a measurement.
{"compound": "Cr(C10H14O)(CO)3", "formula": "C13H14CrO4", "g_per_mol": 286.2, "ligands_with_charges_guessed_from_their_bond_lengths": {"C10H14O": "CCOCCc1ccccc1, bound by 6 C", "CO": "[C-]#[O+], bound by 1 C"}, "crystal": "The start is a measured structure (at 123 K, Otsuka et al., 2011, doi:10.1021/om200268v; COD 4064685). As it's used here, it's in P2_1/c and is made of molecules, with 4 C13H14CrO4 in a primitive cell.", "method": "Plane-wave PAW DFT in VASP 6.6.1, at 520 eV, without spin–orbit coupling. rev-vdW-DF2 relaxed the crystal, with its cell and in its starting symmetry unless a mode at Γ proved clearly unstable, and the free molecule. r²SCAN-D4, r²SCAN+rVV10 and, in all but the dearest crystals, PBE0-D4 are single points on those structures. The compound is taken to stay this crystal and to evaporate whole: melting, other crystal forms, the loss of a ligand and decomposition weren't calculated, so a value doesn't show that it can be sublimed. Each molecule is in a cube that keeps it over 9 Å from its images, with a dipole correction. The crystal's k-mesh is 2×2×1 for its energies, in a primitive cell of 7.4×9.3×17.9 Å, and repeats over at least 10.5 Å for its relaxation. PBE0's exact exchange is cut off at 7 Å in both phases. No larger or smaller molecule was tried in the vapour. Every method shares rev-vdW-DF2's harmonic vibrations. The crystal has no thermal expansion or disorder, which overstates the entropy of sublimation and the pressure. The gas is ideal, with one conformer and any mirror image. Above its melting point the real pressure is the liquid's, which is lower. The vibrations come from finite differences, of 0.007 Å in the gas and 0.007 Å in the crystal, in a cell of 256 atoms at one k-point, with Phonopy and no dipole–dipole correction. Imaginary modes count as real, and none as under 8 cm⁻¹. By our own approximation, each group that can turn has a weak further spring, so that its entropy tends to a free rotor's and doesn't grow without limit.", "known_errors": ["In a check against measurements, rev-vdW-DF2 met our marks for enthalpies and temperatures, but missed our mark for changes between like compounds. They're mostly halides, carbonyls, cyclopentadienyls and β-diketonates, with no amide or alkoxide. Some vibrations, single points and gases' shapes were redone after its first scores.", "On 69 measured crystals the enthalpy's mean error was 13% in rev-vdW-DF2, 13% in r²SCAN-D4, 19% in r²SCAN+rVV10 and 11% in PBE0-D4, with biases of +8%, +3%, +17% and +3%. Part of that is the measurements', as two of one compound differ by 13% on average, in the 39 that have several. In rev-vdW-DF2 the change between 92 like pairs was off by 14 kJ/mol (81% of its mean size), with the right sign in 40 of the 53 changes of 10 kJ/mol or more.", "On 29, the kelvins at which a measured pressure is reached were off by 8%, 12%, 8% and 12%, in that order of methods, and the pressures by a mean 1.0, 1.6, 1.0 and 1.7 powers of ten. For the 16 metal-organics, hypothetical packings included, log10 of the calculated pressure over the measured one averaged +1.2, +1.9, +0.1 and +2.4, and 9 M(acac)3's entropies of sublimation were 12 to 20% too high, which r²SCAN+rVV10's high enthalpies offset.", "Hypothetical packings were off by 24% in 25 enthalpies and 15% in 6 temperatures, in rev-vdW-DF2. The worst temperature, ZrBr4's, was off by -44%.", "A second DFT program, our DFT code, repeated 44 early crystals' static energies on the same structures. It differed by a mean 1.5% in r²SCAN+rVV10, but was always lower in rev-vdW-DF2: by 4 to 7% for compounds with carbon, and by up to 18% for halides.", "In small crystals, 680 eV (six tested) or finer grids (five) moved the static energies by 0.6% at most. Another 3 Å on the least vacuum and the mesh's least repeat (eleven) moved them by up to 0.3%, or 2% in SbI3. A larger cell for the vibrations moved six crystals' entropies by up to 1.6%, and their lowest optical modes by up to 7%, but in 39 whose first cell had forces of over 0.04 eV/Å it moved the entropy by up to 6%, and in 17 of those a low mode by 10 to 58%. ", "For a random 30 early molecules of over 35 atoms, a longer search of the gas's shapes, from another seed, gained at most 0.6 kJ/mol (0.3% of the static energy). "], "spin": {"net_unpaired_electrons": "0", "about": "No other spin of the crystal's own molecule was calculated."}, "sublimation": [{"change": "Cr(C10H14O)(CO)3, crystal → Cr(C10H14O)(CO)3, gas", "static_energy_kJ_per_mol": {"rev-vdW-DF2": 125.7, "r²SCAN-D4": 120.7, "r²SCAN+rVV10": 135.4, "PBE0-D4": 114.2, "range": "21.2 kJ/mol, 17% of their mean size"}, "enthalpy_at_298_K_kJ_per_mol": {"rev-vdW-DF2": 120.1, "r²SCAN-D4": 115.0, "r²SCAN+rVV10": 129.8, "PBE0-D4": 108.5, "range": "21.3 kJ/mol, 18% of their mean size"}, "entropy_at_298_K_and_1_bar_J_per_mol_K": 232, "zero_point_change_kJ_per_mol": -4.3}], "vapour_pressure_over_the_crystal": {"°C": [25, 100, 150, 200], "log10_Pa": {"r²SCAN-D4": [-3.0, 1.0, 2.9, 4.4], "r²SCAN+rVV10": [-5.6, -1.1, 1.1, 2.7], "PBE0-D4": [-1.9, 1.9, 3.7, 5.1]}, "K_at_which_it_is_133_Pa_(1_Torr)": {"rev-vdW-DF2": 419, "r²SCAN-D4": 401, "r²SCAN+rVV10": 454, "PBE0-D4": 378, "range": "76 K, 18% of their mean size"}}, "parts_of_the_first_static_energy_kJ_per_mol": {"parting_the_rigid_molecules_in_rev-vdW-DF2": 133.9, "their_relaxing_in_the_gas_in_rev-vdW-DF2": -8.2, "the_D4_term_of_r²SCAN-D4": 63.8, "the_D4_term_of_PBE0-D4": 106.2}, "in_rev-vdW-DF2": {"mean_bonds_Å": {"measured": {"Cr–C": 2.098}, "relaxed_crystal": {"Cr–C": 2.093}, "gas": {"Cr–C": 2.085}}, "crystal": {"density_g_per_cm3": 1.538, "short_contacts_between_molecules_Å": {"O···H": 2.41, "C···H": 2.72, "H···H": 2.17, "Cr···C": 4.34}, "lowest_optical_modes_at_Γ_cm-1": "21 28 35 36 40 40 44 44 45 50 53 54", "space_group": "P2_1/c", "hall_symbol": "-P 2ybc", "cell_Å_and_degrees": [9.336, 17.888, 7.401, 90.0, 90.319, 90.0], "fractional_sites": "Cr 0.6468 0.8818 0.3208; O 0.8203 0.7412 0.2968; O 0.4445 0.7966 0.5578; O 0.8139 0.9269 0.6491; O 0.8669 0.0986 0.9615; C 0.7523 0.7965 0.3059; C 0.5223 0.8302 0.4631; C 0.7474 0.9075 0.5219; C 0.8862 0.1502 0.6650; C 0.8830 0.1677 0.8650; C 0.8603 0.1092 0.1529; C 0.8615 0.0324 0.2422; C 0.4887 0.8978 0.0976; C 0.4751 0.9580 0.2215; C 0.6230 0.8821 0.0217; C 0.5957 0.0013 0.2681; C 0.7445 0.9263 0.0677; C 0.7328 0.9860 0.1915; H 0.9744 0.1115 0.6344; H 0.7845 0.1248 0.6208; H 0.9026 0.2016 0.5866; H 0.9831 0.1956 0.9091; H 0.7928 0.2058 0.8973; H 0.9541 0.1418 0.2007; H 0.7621 0.1410 0.1889; H 0.9602 0.0028 0.2032; H 0.8655 0.0407 0.3897; H 0.3965 0.8629 0.0658; H 0.3710 0.9702 0.2810; H 0.6354 0.8351 0.9295; H 0.5846 0.0466 0.3663; H 0.8490 0.9131 0.0106"}, "gas": {"Cr(C10H14O)(CO)3": {"search": "The learned potential OrbMol-v2 relaxed 72 shaken starts, with any groups turned, and no other isomer tried. DFT relaxed the shape that it has in the crystal's start, and the potential's lowest. The second ended lower, by 3.3 kJ/mol. One ring was then turned halfway to its next atom and it was relaxed again, which gained under 0.3 kJ/mol, if anything.", "ligand_atoms_at_bonding_distance": "Cr has 9 C", "dipole_D": 5.17, "symmetry_within_0.3_Å": {"symmetry_number": 1, "is_chiral": true}, "lowest_modes_cm-1": "26 34 59 72 85 89 93 99 116 134 170 181", "structure_Å": "Cr 0.005 0.842 -0.594; O 1.595 1.988 1.678; O -2.251 0.333 1.318; O -1.081 3.598 -1.080; O -0.078 -2.539 1.571; C 0.969 1.542 0.792; C -1.371 0.543 0.574; C -0.660 2.523 -0.885; C -2.176 -3.120 2.557; C -0.819 -2.494 2.797; C 1.190 -1.905 1.677; C 1.862 -1.891 0.308; C -0.063 0.535 -2.774; C 1.283 0.793 -2.401; C -0.774 -0.517 -2.162; C 1.881 0.019 -1.385; C -0.156 -1.291 -1.144; C 1.184 -1.052 -0.748; H -2.735 -2.547 1.803; H -2.070 -4.158 2.210; H -2.761 -3.123 3.488; H -0.923 -1.441 3.123; H -0.259 -3.041 3.583; H 1.067 -0.870 2.053; H 1.832 -2.456 2.396; H 2.895 -1.532 0.444; H 1.929 -2.933 -0.053; H -0.553 1.168 -3.514; H 1.827 1.624 -2.849; H -1.818 -0.697 -2.421; H 2.895 0.257 -1.058; H -0.721 -2.064 -0.624"}}}, "run_times": ["r²SCAN single point on a molecule, to choose its spin, in VASP (32 atoms): 60 s on 16 vCPUs (Intel Xeon).", "rev-vdW-DF2 relaxation of a crystal and its cell in VASP (128 atoms): 4,111 s on 16 vCPUs (AMD EPYC).", "rev-vdW-DF2 force constants of a crystal by finite differences in VASP, 9 runs (256 atoms): 3,365 to 7,399 s each on 32 vCPUs (AMD EPYC, Intel Xeon).", "phonons and free energies from the force constants, in Phonopy (128 atoms): 5 s on 4 vCPUs (AMD EPYC).", "single points on a crystal, up to r²SCAN+rVV10, in VASP (128 atoms): 1,115 s on 16 vCPUs (Intel Xeon).", "single points on a crystal, up to PBE0, in VASP (128 atoms): 3,774 s on 32 vCPUs (AMD EPYC).", "rev-vdW-DF2 single point on a molecule in its crystal's shape, in VASP (32 atoms): 259 s on 16 vCPUs (AMD EPYC).", "a search of a molecule's shapes, with the learned potential OrbMol-v2 (32 atoms): 197 s on 8 vCPUs (Intel Xeon).", "rev-vdW-DF2 relaxation of a molecule in VASP, 3 runs (32 atoms): 1,430 to 2,400 s each on 16 vCPUs (AMD EPYC).", "rev-vdW-DF2 force constants of a molecule by finite differences in VASP, 4 runs (32 atoms): 1,695 to 2,273 s each on 16 vCPUs (AMD EPYC).", "single points on a molecule, up to r²SCAN+rVV10, in VASP (32 atoms): 355 s on 16 vCPUs (Intel Xeon).", "single points on a molecule, up to PBE0, in VASP (32 atoms): 389 s on 16 vCPUs (Intel Xeon)."]}